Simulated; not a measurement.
{"formula": "Al2HfO5", "space_group": "Cmcm", "property": "Seebeck coefficient against doping and temperature", "of": {"carriers": "holes"}, "method": {"name": "Boltzmann equation at a constant relaxation time, on r²SCAN's bands with spin–orbit coupling", "program": "The DFT code and BoltzTraP2 26.3.1", "known_error": "In our only tests with gaps over 1 eV in r²SCAN, on three oxides and TiCoSb, whose gaps reach 2.2 eV, it fell short of all 14 measured coefficients, typically by a third. Our checks add no k-points between the lines that a note describes, so a value can occasionally be off by several times what they show, above all where many bands cross near an edge, as in a supercell."}, "notes": ["Each mass is that of one parabolic band with as many holes and the same conductivity or Seebeck coefficient.", "The values without an axis are for grains of all orientations side by side.", "While one sign of carrier conducts, the coefficient depends on how the relaxation time changes with energy, and not on its length. The second set of values has scattering in proportion to the density of states, which in doped crystals missed measurements by more, nearly always falling short, and sometimes had the wrong sign.", "Doping only moves the Fermi level in the static crystal's bands, which is crude at 10²¹ per cm³. Phonon drag and polarons are left out, and whether the crystal can be so doped or so heated isn't calculated.", "The remaining notes are on the crystal's structure and ground state.", "The gap in r²SCAN is typically 20 to 30% too narrow, by our tests."], "caution": "Some of these results are doubtful; see the notes after them.", "structure": {"cell": {"a": 3.634, "b": 9.515, "c": 10.216}, "sites": [["Al", "8f", 0, 0.1368, 0.0474], ["Hf", "4c", 0, 0.8119, 0.25], ["O", "4c", 0, 0.2224, 0.25], ["O", "8f", 0, 0.0403, 0.6127], ["O", "8f", 0, 0.3102, 0.5618]], "relaxed_in": "r²SCAN", "starting_structure": "a calculated one from the Materials Project"}, "values": {"net_doping_per_cm3": [1e+18, 1e+19, 1e+20, 1e+21], "seebeck_coefficient_microvolt_per_K": {"300 K": [566, 371, 200, 106], "600 K": [726, 528, 336, 171], "900 K": [805, 606, 410, 224]}, "seebeck_coefficient_with_scattering_by_density_of_states_microvolt_per_K": {"300 K": [483, 286, 104, -8], "600 K": [604, 406, 212, 48], "900 K": [686, 488, 291, 108]}, "seebeck_coefficient_by_axis_microvolt_per_K": {"a": {"300 K": [589, 394, 230, 123], "600 K": [764, 566, 373, 202], "900 K": [842, 644, 446, 258]}, "b": {"300 K": [568, 373, 200, 105], "600 K": [728, 530, 338, 173], "900 K": [811, 613, 416, 232]}, "c": {"300 K": [561, 365, 192, 101], "600 K": [714, 517, 324, 160], "900 K": [788, 590, 393, 206]}}, "conductivity_over_relaxation_time_1e18_per_ohm_m_s": {"300 K": [0.021, 0.21, 1.9, 14], "600 K": [0.013, 0.13, 1.2, 9.9], "900 K": [0.0083, 0.083, 0.82, 7.2]}, "conductivity_over_relaxation_time_by_axis_1e18_per_ohm_m_s": {"a": {"300 K": [0.0076, 0.076, 0.74, 7.1], "600 K": [0.0061, 0.061, 0.6, 5.5], "900 K": [0.0047, 0.047, 0.47, 4.4]}, "b": {"300 K": [0.018, 0.17, 1.6, 11], "600 K": [0.011, 0.11, 1.0, 8.4], "900 K": [0.0072, 0.071, 0.7, 6.2]}, "c": {"300 K": [0.038, 0.37, 3.4, 22], "600 K": [0.022, 0.21, 2.1, 16], "900 K": [0.013, 0.13, 1.3, 11]}}, "fermi_level_below_the_valence_band_top_eV": {"300 K": [-0.1, -0.04, 0.03, 0.13], "600 K": [-0.29, -0.17, -0.05, 0.09], "900 K": [-0.52, -0.34, -0.17, 0.02]}, "conductivity_mass_in_electron_masses": {"300 K": [1.3, 1.4, 1.5, 2.1], "600 K": [2.2, 2.2, 2.3, 2.8], "900 K": [3.4, 3.4, 3.5, 3.9]}, "seebeck_mass_in_electron_masses": {"300 K": [1.8, 1.8, 2.1, 3.9], "600 K": [3.0, 3.0, 3.1, 3.7], "900 K": [3.7, 3.7, 3.7, 3.9]}, "highest_power_factor_over_relaxation_time_1e10_W_per_m_K2_s": {"300 K": 15, "600 K": 29, "900 K": 36}, "doping_at_that_power_factor_per_cm3": {"300 K": 1e+21, "600 K": 1e+21, "900 K": 1e+21}, "seebeck_coefficient_at_that_power_factor_microvolt_per_K": {"300 K": 107, "600 K": 171, "900 K": 224}, "gap_of_these_bands_eV": 5.82}, "ground_state": {"method": "r²SCAN", "program": "dft", "energy_above_hull_meV_per_atom": 96, "magnetic_order": "none"}, "notes_on_the_results": {"notes": ["The bands have a gap of 5.82 eV, against a gap of 5.82 eV without spin–orbit coupling.", "Within 0.3 eV of their top, the valence bands have maxima at Γ (one valley), at a point near k = (0.35, 0.54, 0) (4 valleys, 0.11 eV lower), at a point near k = (0.44, 0, 0.44) (2 valleys, 0.22 eV lower), at a point near k = (0.39, 0, 0.5) (2 valleys, 0.23 eV lower) and further off at other points. Here k is in the reciprocal axes of the conventional cell. Valleys with a barrier of under 15 meV between them count as one. Where two bands cross, the interpolation can make the crossing look like a valley.", "The sums count the calculated bands' states within 1.2 eV of the band edges, with BoltzTraP2's limit on the Fermi function's argument (fd._FD_XMAX) set to 60. For the second set, our script finds the mean squared velocity at each energy in bins of 0.005 meV, on up to eight randomly shifted k-meshes.", "BoltzTraP2 interpolated the bands from 456 k-points that symmetry leaves distinct, and misses further points near the edges by about 2 meV. The crystal's lattice planes lie up to 10.2 Å apart, so each k-point near a band edge was put on a line of 12 across the zone, at right angles to those planes. As a check, the sums were repeated with lines of half as many, and with a Fourier series that is smoother from one line to the next, each time with other random shifts. That changes the given tables of Seebeck coefficients and conductivities by 2% or less, with a coefficient's size taken as at least 86 μV/K and at most 500.", "The highest power factor is sought among the dopings of 10¹⁷ to 10²¹ per cm³ that give the coefficient the carriers' own sign, and leave the Fermi level within 0.5 eV of the gap. At 600 and 900 K it is still rising at one of those limits."]}, "run_times": {"this_property": ["r²SCAN+SOC single point with band energies, 3 runs (16 atoms, 80 k-points): from 11 s (bands at 21 k-points) to 27 s (bands at 122 k-points) on 16 vCPUs (AMD EPYC), summing to 54 s.", "r²SCAN+SOC single point with band energies, 2 runs (16 atoms, 80 k-points): 27 s (bands at 150 k-points) and 67 s (bands at 149 k-points) on 16 vCPUs (Intel Xeon).", "BoltzTraP2, band interpolation and Boltzmann transport, 3 runs (16 atoms, 16 bands): from 37 s (277 irreducible k-points) to 44 s (456 irreducible k-points) on 4 vCPUs (AMD EPYC), summing to 2.0 min.", "BoltzTraP2, band interpolation and search for valleys (16 atoms, 16 bands, 163 irreducible k-points): 4 s on 4 vCPUs (AMD EPYC).", "Together these used 48 vCPU-minutes."]}}